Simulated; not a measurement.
{"formula": "CrNbTe4", "space_group": "P2/m", "property": "altermagnetism and spin splitting", "method": {"name": "r²SCAN+rVV10", "program": "dft", "known_error": "Its classing of a given order agreed with a second analysis for all 137 antiferromagnets in our tests, so it is as sure as the calculated order and structure."}, "notes": ["These values belong to the calculated collinear order, which may well not be the real one, and another order would have others.", "The values leave out spin–orbit coupling.", "The remaining notes are on the crystal's structure and ground state.", "r²SCAN+rVV10 can give a metal moments that are too large, or that the real one lacks, and can choose the wrong order."], "values": {"is_altermagnet": false, "largest_spin_moment_within_a_sphere_μB": 2.95}, "structure": {"cell": {"a": 6.457, "b": 3.751, "c": 6.807, "beta": 90.21}, "sites": [["Cr", "1a", 0, 0, 0], ["Nb", "1e", 0.5, 0.5, 0], ["Te", "2m", 0.3233, 0, 0.7423], ["Te", "2n", 0.1596, 0.5, 0.2476]], "relaxed_in": "r²SCAN+rVV10", "starting_structure": "a calculated one from the Alexandria database"}, "ground_state": {"method": "r²SCAN+rVV10", "program": "dft", "energy_above_hull_meV_per_atom": 50, "magnetic_order": "antiferromagnetic"}, "notes_on_the_results": {"notes": ["In the calculated order, spins are parallel out to 3.75 Å, and opposed in all of the Cr–Cr pairs at 6.46 Å and in all at 6.81 Å. The real crystal's pattern can be another.", "It isn't an altermagnet, since a translation takes one spin's atoms to the other's, which makes the two spins' bands the same at every k-point. None of the orders that were searched is one.", "The remaining notes are on the crystal's structure and ground state.", "Spin–orbit coupling takes the ground state's density of states at the Fermi level from 0.23 to 0.29 per eV per atom."]}}